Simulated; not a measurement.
{"formula": "LaMgON", "space_group": "Pca2_1", "property": "spin–orbit splittings at the band edges", "method": {"name": "r²SCAN with spin–orbit coupling", "program": "dft", "known_error": "In our tests on 11 semiconductors with no atom heavier than tellurium, r²SCAN's split-off energies were typically 5% under the measured ones (in Carrier and Wei, arXiv:cond-mat/0403409), while its gaps are usually too narrow, and its spin splittings have had only one test against measurement (Sakano et al., arXiv:1205.3005)."}, "notes": ["The bands, and so the gap, were made self-consistent with spin–orbit coupling, with no atom moved.", "Coordinates of k are in the reciprocal axes of the conventional cell.", "The remaining notes are on the crystal's structure and ground state.", "The gap in r²SCAN is typically 20 to 30% too narrow, by our tests."], "structure": {"cell": {"a": 5.748, "b": 8.114, "c": 5.39}, "sites": [["La", "4a", 0.0286, 0.1527, 0], ["Mg", "4a", 0.0659, 0.6023, 0.0156], ["O", "4a", 0.1163, 0.5799, 0.3775], ["N", "4a", 0.0457, 0.1484, 0.473]], "relaxed_in": "r²SCAN", "starting_structure": "a calculated one from the Open Quantum Materials Database"}, "values": {"r²SCAN_gap_without_the_coupling_eV": 1.83, "r²SCAN_gap_with_the_coupling_eV": 1.8, "valence_top_at": "Γ", "conduction_bottom_at": "zone-boundary point k = (0, 0.5, 0)", "valence_spin_splitting_meV": 0, "valence_spin_splitting_coefficient_α_eV_Å": "under 0.05", "conduction_spin_splitting_meV": 0, "conduction_spin_splitting_coefficient_α_eV_Å": 0.1}, "ground_state": {"method": "r²SCAN", "program": "dft", "energy_above_hull_meV_per_atom": 87, "magnetic_order": "none"}, "notes_on_the_results": {"notes": ["Without the coupling, neither edge is a threefold level that lies clear of the other bands, so no split-off energy is given.", "Spins at the valence edge: the band's two branches lie within 1 meV of each other. Near Γ they have no splitting that is linear in k, or one with a coefficient under 0.05 eV Å. The fit gives about 0.014, which is too small to be resolved here.", "Spins at the conduction edge: the band's two branches lie within 1 meV of each other. Near the zone-boundary point k = (0, 0.5, 0) they part by 2αk, with a linear coefficient α of 0.10 eV Å along [1 0 0] and next to nothing across it. The spins keep mostly to one axis, along [0 1 0]. Their component along it makes up 99% of their squared length, with each direction of k weighted by its splitting squared. Rashba's pattern makes up 58% of the spins' squared length, with the same weights."]}, "run_times": {"this_property": ["r²SCAN+SOC single point with band energies (16 atoms, 36 k-points, with a search for the band edges over many further k-points): 75 s on 16 vCPUs (AMD EPYC)."]}}